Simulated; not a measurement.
{"formula": "Zr5NbC5", "space_group": "C2/m", "property": "surface energy and work function", "of": {"face": "(2 0 -1)", "terminations": ["Zr, with NbC3 at 0.10 Å beneath it as cut", "Zr3C2, with Zr at 2.23 Å beneath it as cut"]}, "method": {"name": "r²SCAN on a slab", "program": "dft", "known_error": "In our r²SCAN tests, work functions were 0.2 eV too low on average and up to 0.7 (37 faces of 16 crystals), and five elements' mean surface energies within 21% of measurement; compounds' are untested."}, "notes": ["The surface stress is rough: in our test on one face of a metal, it went from 0.8 to 1.9 N/m with the mesh and the thickness.", "The cut breaks 24.5 Zr–Zr (3.18 to 3.43 Å), 12.3 Zr–C (2.25 to 2.37 Å), 12.3 Zr–Nb (3.26 to 3.30 Å) and 3.1 Nb–C (2.31 Å) bonds per nm², for the two new faces together.", "The slab's two sides differ, so its energy and stress are their means, and any pair of numbers is in the order of the terminations.", "The slab is bare and stoichiometric. A learned potential (PET-OMat) chose its cut and starting positions, from which r²SCAN relaxed it, with its middle held. A reconstruction may have been missed, and no other thickness was tried."], "structure": {"cell": {"a": 10.405, "b": 4.664, "c": 6.608, "beta": 108.45}, "sites": [["Zr", "2a", 0, 0, 0], ["Zr", "4i", 0.3252, 0, 0.1718], ["Zr", "4i", 0.3301, 0, 0.6549], ["Nb", "2c", 0, 0, 0.5], ["C", "2d", 0, 0.5, 0.5], ["C", "4i", 0.1635, 0, 0.8295], ["C", "4i", 0.1659, 0, 0.336]], "relaxed_in": "r²SCAN", "starting_structure": "a calculated one from the Alexandria database", "slab": {"atoms": 33, "thickness_A": 14.0, "surface_cell": {"a": 4.66, "b": 7.38, "gamma": 71.6}}}, "values": {"mean_surface_energy_J_per_m2": 1.81, "work_function_eV": [3.39, 3.43], "mean_tensile_surface_stress_averaged_over_directions_N_per_m": 3.3, "outer_atoms_move_out_from_slab_middle_A": [{"Zr": 0.03}, {"Zr": -0.1, "C": 0.0}]}, "ground_state": {"method": "r²SCAN", "program": "dft", "energy_above_hull_meV_per_atom": 66, "magnetic_order": "none"}, "run_times": {"this_property": ["The learned potential PET-OMat, first guess at the structure, which DFT may not use (11 atoms): 9 s on 4 vCPUs (AMD EPYC).", "The learned potential PET-OMat, screening and relaxations of candidate slabs, 3 runs (at most 112 atoms): from 30 s (1 face) to 2.7 min (15 faces) on 16 vCPUs, summing to 4.2 min.", "r²SCAN relaxation in a fixed cell (55 atoms, 24 k-points, cell with vacuum, 5 steps): 52 s on 16 vCPUs (AMD EPYC).", "r²SCAN single point (55 atoms, 54 k-points, cell with vacuum): 34 s on 16 vCPUs (AMD EPYC).", "r²SCAN single point, 6 runs: from 95 s (22 atoms, 792 k-points) to 5.5 min (44 atoms, 72 k-points, cell with vacuum) on 4 vCPUs, summing to 16 min.", "r²SCAN single point (22 atoms, 144 k-points, cell with vacuum): 39 s on 16 vCPUs (AMD EPYC).", "r²SCAN relaxation in a fixed cell (22 atoms, 64 k-points, cell with vacuum, 6 steps): 5 s on one H100 GPU.", "r²SCAN relaxation in a fixed cell, 2 runs (cell with vacuum): 55 s (44 atoms, 32 k-points, 6 steps) and 73 s (33 atoms, 64 k-points, 7 steps) on 16 vCPUs (AMD EPYC).", "Together these used 3.3 vCPU-hours and 5 s of an H100.", "These runs were for 4 cuts of its faces together."]}}